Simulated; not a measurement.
{"formula": "K3TiBr6", "space_group": "P2_1/c", "property": "band gap", "method": {"name": "HSE06, without phonons or spin–orbit coupling", "program": "dft", "known_error": "In our tests on 44 magnetic insulators of 3d metals, HSE06 missed the measured gap, mostly an edge of absorption, by 0.7 eV on average, and was usually too wide."}, "notes": ["The least direct gap is taken within one spin.", "Excitations within a partly filled d shell can absorb light far below this gap.", "Coordinates of k are in the reciprocal axes of the conventional cell.", "The remaining notes are on the crystal's structure and ground state.", "r²SCAN+U+rVV10 can choose the wrong magnetic order, or give one to a crystal that really has none.", "A U can give moments to a compound with one d electron that really has none, as it does the metal SrVO₃, and VO₂, whose ions really pair."], "caution": "The crystal's structure or ground state is in some doubt; see the notes after the results.", "values": {"band_gap_eV": 2.72, "gap_type": "indirect", "valence_top_at": "zone-boundary point k = (0.5, 0.5, 0)", "conduction_bottom_at": "Γ", "least_direct_gap_eV": 2.77, "least_direct_gap_at": "zone-boundary point k = (0.5, 0.5, −0.5)", "sizes_of_the_largest_moments_within_atomic_spheres_μB": {"Ti": 0.87}}, "structure": {"cell": {"a": 7.353, "b": 8.111, "c": 13.082, "beta": 124.06}, "sites": [["K", "2a", 0, 0, 0], ["K", "4e", 0.2957, 0.0929, 0.7566], ["Ti", "2d", 0.5, 0, 0.5], ["Br", "4e", 0.1569, 0.0349, 0.2778], ["Br", "4e", 0.2599, 0.662, 0.0547], ["Br", "4e", 0.4081, 0.2189, 0.0622]], "relaxed_in": "r²SCAN+U+rVV10 (U = 1.4 eV on Ti)", "starting_structure": "a calculated one from the Alexandria database"}, "ground_state": {"method": "r²SCAN+U+rVV10", "program": "dft", "energy_above_hull_meV_per_atom": 0, "band_gap_eV": 1.78, "magnetic_order": "ferromagnetic", "kind_of_order_is_decided_in_this_method": false}, "notes_on_the_results": {"notes": ["Both edges belong to the majority spin.", "The remaining notes are on the crystal's structure and ground state.", "The magnetic order is undecided, since the lowest states are too close to rank with confidence. The spins lie 7.4 Å or more apart and hardly couple, so they would be paramagnetic at all but the lowest temperatures.", "The gap depends on the order: in r²SCAN+U+rVV10 and on the same k-points, another state, with opposed spins and no net moment, has a gap that is 0.06 eV wider."]}, "run_times": {"this_property": ["HSE06 single point with band energies (20 atoms, 12 k-points, bands at 7 k-points, spin-polarised): 83 s on 32 vCPUs (Intel Xeon)."]}}